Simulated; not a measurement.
{"material": "HfO2, as a (101) film at -1% biaxial strain", "series": ["HfO2, in a cell of 32 formula units, as a film at -1% strain: the film's plane changes", "Fluorite oxides, in a cell of 32 formula units, as a (101) film at -1% strain: the host changes", "HfO2, in a cell of 32 formula units, as a (101) film: the strain changes"], "method": "Plane-wave PAW DFT in our DFT code, with static nuclei, in a neutral periodic cell of 32 formula units, Hf32O64. Structures were searched with the learned potential PET-MAD, which also proposed the steps, and relaxed on r²SCAN+rVV10's forces at the k-point (¼, ¼, ¼). Values in r²SCAN, PBEsol and LDA are each relaxed again in that functional, on its own lattice, and HSE06's are single points on the r²SCAN+rVV10 structures. Energies, gaps and charges are taken on four k-points that include Γ, after a search for lower electronic states, which also tries spin in the main method, and in the others if the gap is narrow. A gap is between the last filled and the first empty level there, a defect's included. The smooth cutoff is centred at 570 eV, or 510 eV in HSE06. The film is a bulk cell with no surfaces, whose plane is held at this strain from the same composition's stress-free polar phase (positive is tensile). It can stretch and shear out of that plane. The polar phase's long axis is a, its polar and spacer layers alternate along b, and its polar axis is c. Space groups are those of the pure oxides. The starting state was tested for a plateau by relaxing its atoms further, towards 0.001 eV/Å, and then its cell if they moved, and any fall of over 0.5 meV per formula unit was kept. The reversed states and any minimum on a route weren't tested so. Coordinations are Hoppe's effective ones, with their weighted bond lengths. Uniform reversal is a climbing elastic band on which the rows of anions along c are held in step, as is the ions' net shift along a and b. The atoms are otherwise free. A barrier is its top over the starting state. That top wasn't tested for a second unstable direction, so a lower way may lie beside it. The polarisation is half the charge that a reversal moves along c, by Berry phases. Those phases, and the images' and the reversed state's energies, are at (¼, ¼, ¼). The steepest slope is the field along c at which the band's own path would run downhill throughout. Nothing is relaxed in a field, so it only estimates the intrinsic coercive field. Real films switch by nuclei and moving walls, at lower fields. The free path holds no atoms, and its barrier depends on the cell's size. It was searched with PET-MAD, on which its way between the saddles rests. The other methods have only the saddle that is highest in the main one.", "known_errors": ["The checks against measurements give mean differences, for r²SCAN+rVV10 unless another method is named. Our marks were set beforehand. A value's is in brackets, and changes between compositions or stresses have to be within 50% of their size, with 80% going the right way.", "The polarisation by the tetragonal route, against spontaneous ones inferred from Y-doped HfO2 films: 12% off on 3 values (mark 20%). This met our marks.", "That polarisation, against √3 times the remanent one of (111) HfO2 films with Ce, Y or Zr: 2.1 times as large on 5 values (mark 20%); the changes are 46% off; 2 of 2 go the right way. This missed our marks. A remanent value counts only the part of a film that is polar and switches.", "The steepest slope of a uniform reversal's energy against its polarisation, on the route where it's least, against the coercive fields along c of (111) HfO2 films with Ce, Y or Zr: 7.7 times as large on 5 values (mark 50%). This missed our marks. Films switch by nuclei and moving walls.", "Barriers have no measured values. Other dopants weren't checked, nor the effects of vacancies or strain.", "VASP's r²SCAN+rVV10 differs by 4% on 22 barriers (of 74 meV per formula unit on average).", "In undoped crystals, on 24 barriers (of 106 meV per formula unit on average), the differences from the RPA are 5% for r²SCAN+rVV10, 7% for r²SCAN, 5% for PBEsol, 9% for LDA and 12% for HSE06.", "The free path is searched twice, the second time harder, and the lower sound one is kept. ", "Our DFT code warns that the Berry phases' mesh is coarse, but 2×2×4 k-points changed 15 polarisations by 0.3% at most.", "Another quasi-random arrangement of the dopants changed 48 uniform barriers by 11% on average, and 37 meV per formula unit at most."], "starting_state": {"r²SCAN+rVV10": {"a_b_c_A": [5.229, 4.968, 5.039], "angles_deg": [90.0, 88.9, 90.0], "volume_per_cation_site_A3": 32.72, "by_element": {"Hf": {"coordination": 6.8, "bond_A": 2.125, "bader_charge_e": 2.73}, "O": {"coordination": 3.4, "bond_A": 2.123, "bader_charge_e": -1.36}}, "mean_anion_shifts_from_fluorite_A": {"tetragonal_along_a": 0.351, "polar_along_c": 0.293, "antipolar_along_c": 0.295}}, "gap_eV": {"r²SCAN+rVV10": 4.98, "HSE06": 6.15}}, "uniform_reversal": {"by the tetragonal structure": {"motion": "The threefold oxygens go back through their fluorite sites, and the same layers end polar.", "barrier_meV_per_formula_unit": {"r²SCAN+rVV10": 90.7, "r²SCAN": 89.0, "PBEsol": 84.2, "LDA": 83.9, "HSE06": 83.2}, "polarisation_uC_per_cm2": {"r²SCAN+rVV10": 56.1, "r²SCAN": 54.1, "PBEsol": 56.4, "LDA": 58.9}, "steepest_slope_as_a_field_there_and_back_MV_per_cm": {"r²SCAN+rVV10": [18.7, 19.0], "r²SCAN": [18.7, 18.4], "PBEsol": [17.5, 17.7], "LDA": [19.2, 19.3]}, "reversed_state's_energy_meV_per_formula_unit": {"r²SCAN+rVV10": 0.0, "r²SCAN": 0.0, "PBEsol": 0.0, "LDA": 0.0}, "r²SCAN+rVV10": {"tetragonal_minimum": "yes", "polarisation_normal_to_the_film_uC_per_cm2": 40.7, "anions'_mean_travel_against_the_cations_A": 0.586, "effective_charge_of_an_anion_over_that_travel_e": -1.95, "images": {"charge_switched_uC_per_cm2": [0.0, 7.6, 15.0, 23.0, 31.1, 38.5, 56.2, 73.8, 81.2, 89.2, 96.9, 104.5, 112.1], "energy_meV_per_formula_unit": [0.0, 10.9, 36.8, 65.9, 85.7, 90.7, 85.2, 90.7, 85.7, 65.8, 37.1, 11.2, 0.0], "largest_force_left_eV_per_A": 0.05}}, "top": {"r²SCAN+rVV10": {"a_b_c_A": [5.211, 4.968, 5.072], "angles_deg": [90.0, 88.8, 90.0], "volume_per_cation_site_A3": 32.82, "by_element": {"Hf": {"coordination": 6.4, "bond_A": 2.119, "bader_charge_e": 2.73}, "O": {"coordination": 3.2, "bond_A": 2.119, "bader_charge_e": -1.37}}, "mean_anion_shifts_from_fluorite_A": {"tetragonal_along_a": 0.286, "polar_along_c": 0.084, "antipolar_along_c": 0.061}, "mean_stress_in_the_plane_GPa": -4.4}, "gap_eV": {"r²SCAN+rVV10": 5.32, "HSE06": 6.47}}}, "with the layers changing roles": {"motion": "The spacer layers turn polar as the polar ones turn into spacers. Halfway is the Pbcn structure, or the tetragonal one where the antipolar shift vanishes.", "barrier_meV_per_formula_unit": {"r²SCAN+rVV10": 64.7, "r²SCAN": 46.1, "PBEsol": 59.3, "LDA": 83.5, "HSE06": 31.4}, "HSE06_along_the_band": {"about": "The r²SCAN+rVV10 top is image 3, where the start is 0. HSE06 was run on each inner image whose r²SCAN+rVV10 energy over the start is positive and exceeds 80% of HSE06's at that top, and its highest counts as its top. Its own path wasn't relaxed.", "energy_by_image_meV_per_formula_unit": {"2": 28.8, "3": 31.4, "4": 21.3, "5": 13.5, "6": 10.0, "7": 13.5, "8": 21.3, "9": 31.0, "10": 29.3}}, "polarisation_uC_per_cm2": {"r²SCAN+rVV10": 56.1, "r²SCAN": 54.1, "PBEsol": 56.4, "LDA": 58.9}, "steepest_slope_as_a_field_there_and_back_MV_per_cm": {"r²SCAN+rVV10": [14.5, 14.5], "r²SCAN": [11.8, 12.0], "PBEsol": [13.7, 13.6], "LDA": [17.2, 17.1]}, "reversed_state's_energy_meV_per_formula_unit": {"r²SCAN+rVV10": 0.0, "r²SCAN": 0.0, "PBEsol": 0.0, "LDA": 0.0}, "antipolar_shift_near_halfway_A": {"r²SCAN+rVV10": 0.29, "r²SCAN": 0.3, "PBEsol": 0.29, "LDA": 0.27}, "r²SCAN+rVV10": {"polarisation_normal_to_the_film_uC_per_cm2": 40.7, "anions'_mean_travel_against_the_cations_A": 0.586, "effective_charge_of_an_anion_over_that_travel_e": -1.95, "images": {"charge_switched_uC_per_cm2": [0.0, 10.5, 22.0, 34.3, 42.3, 49.4, 56.1, 62.8, 70.0, 77.5, 89.9, 101.7, 112.1], "energy_meV_per_formula_unit": [0.0, 17.2, 50.0, 64.8, 61.4, 56.8, 55.1, 56.8, 61.4, 64.8, 50.7, 17.5, 0.0], "largest_force_left_eV_per_A": 0.03}}, "top": {"r²SCAN+rVV10": {"a_b_c_A": [5.414, 4.968, 5.124], "angles_deg": [90.0, 86.1, 90.0], "volume_per_cation_site_A3": 34.37, "by_element": {"Hf": {"coordination": 6.1, "bond_A": 2.099, "bader_charge_e": 2.73}, "O": {"coordination": 3.1, "bond_A": 2.101, "bader_charge_e": -1.37}}, "mean_anion_shifts_from_fluorite_A": {"tetragonal_along_a": 0.421, "polar_along_c": 0.122, "antipolar_along_c": 0.262}, "mean_stress_in_the_plane_GPa": -1.0}, "gap_eV": {"r²SCAN+rVV10": 5.28, "HSE06": 6.46}}}, "across the cation planes": {"motion": "The threefold oxygens go on through a plane of cations, by the Pbcm structure. That moves charge the opposite way to the other two routes.", "barrier_meV_per_formula_unit": {"r²SCAN+rVV10": 159.6, "r²SCAN": 174.0, "PBEsol": 162.7, "LDA": 158.4, "HSE06": 187.6}, "polarisation_uC_per_cm2": {"r²SCAN+rVV10": 67.3, "r²SCAN": 68.6, "PBEsol": 67.0, "LDA": 66.6}, "steepest_slope_as_a_field_there_and_back_MV_per_cm": {"r²SCAN+rVV10": [16.9, 16.8], "r²SCAN": [17.8, 17.8], "PBEsol": [17.3, 17.3], "LDA": [17.5, 17.5]}, "reversed_state's_energy_meV_per_formula_unit": {"r²SCAN+rVV10": 0.0, "r²SCAN": 0.0, "PBEsol": 0.0, "LDA": 0.0}, "r²SCAN+rVV10": {"polarisation_normal_to_the_film_uC_per_cm2": 48.9, "anions'_mean_travel_against_the_cations_A": 0.674, "effective_charge_of_an_anion_over_that_travel_e": -2.04, "images": {"charge_switched_uC_per_cm2": [0.0, 7.6, 18.3, 32.9, 49.6, 67.2, 85.0, 101.8, 116.3, 127.0, 134.6], "energy_meV_per_formula_unit": [0.0, 9.9, 41.8, 91.8, 139.7, 159.5, 139.4, 91.2, 41.3, 9.6, 0.0], "largest_force_left_eV_per_A": 0.04}}, "top": {"r²SCAN+rVV10": {"a_b_c_A": [5.263, 4.968, 4.922], "angles_deg": [90.0, 89.8, 90.0], "volume_per_cation_site_A3": 32.18, "by_element": {"Hf": {"coordination": 6.1, "bond_A": 2.111, "bader_charge_e": 2.72}, "O": {"coordination": 3.1, "bond_A": 2.097, "bader_charge_e": -1.36}}, "mean_anion_shifts_from_fluorite_A": {"tetragonal_along_a": 0.37, "polar_along_c": 0.615, "antipolar_along_c": 0.615}, "mean_stress_in_the_plane_GPa": -0.8}, "gap_eV": {"r²SCAN+rVV10": 4.95, "HSE06": 5.93}}}}, "easiest_uniform_route": {"r²SCAN+rVV10": "with the layers changing roles", "r²SCAN": "with the layers changing roles", "PBEsol": "with the layers changing roles", "LDA": "with the layers changing roles or by the tetragonal structure (within 2 meV)", "HSE06": "with the layers changing roles"}, "lowest_free_path_found": {"search": "PET-MAD relaxed 14 paths, towards 3 reversed states. The one that was kept, by its r²SCAN+rVV10 top, began as the route across the cation planes, taken by single rows of oxygen. It has 4 high summits in PET-MAD, of which r²SCAN+rVV10 refined 2.", "barrier_meV_per_formula_unit": {"r²SCAN+rVV10": 56.6, "PBEsol": 56.0, "LDA": 55.4}, "PET-MAD": {"deepest_well_on_the_way_under_both_polar_states_meV_per_formula_unit": 20}, "r²SCAN+rVV10": {"barrier_eV_per_cell": 1.81, "barrier_over_the_lowest_uniform_one": 0.87, "rows_of_oxygen_at_the_top": {"under a fifth of the way": 0, "on their way": 3, "over four fifths of the way": 5}}, "top": {"r²SCAN+rVV10": {"a_b_c_A": [5.219, 4.968, 5.022], "angles_deg": [89.7, 89.2, 89.7], "volume_per_cation_site_A3": 32.55, "by_element": {"Hf": {"coordination": 6.7, "bond_A": 2.124, "bader_charge_e": 2.73}, "O": {"coordination": 3.4, "bond_A": 2.12, "bader_charge_e": -1.36}}, "mean_anion_shifts_from_fluorite_A": {"tetragonal_along_a": 0.325, "polar_along_c": 0.803, "antipolar_along_c": 0.8}, "mean_stress_in_the_plane_GPa": -3.1}, "gap_eV": {"r²SCAN+rVV10": 5.01, "HSE06": 6.15}}}, "changes": {"from": "HfO2, as a (101) film at 0% biaxial strain", "the barrier to uniform reversal by the tetragonal structure, in meV per formula unit": {"r²SCAN+rVV10": 3.2, "r²SCAN": 2.6, "PBEsol": 2.7, "LDA": 3.1, "HSE06": 0.0, "methods_agree_on_the_sign": "too close to tell"}, "the barrier to uniform reversal with the layers changing roles, in meV per formula unit": {"r²SCAN+rVV10": -11.2, "r²SCAN": -8.4, "PBEsol": -11.2, "HSE06": -11.3, "methods_agree_on_the_sign": "yes"}, "the barrier to uniform reversal across the cation planes, in meV per formula unit": {"r²SCAN+rVV10": -13.6, "r²SCAN": -13.1, "PBEsol": -12.9, "LDA": -14.0, "HSE06": -13.5, "methods_agree_on_the_sign": "yes"}, "the barrier on the lowest free path found, in meV per formula unit": {"r²SCAN+rVV10": -4.6, "PBEsol": -4.0, "LDA": -4.4, "methods_agree_on_the_sign": "yes"}, "the polarisation that reverses by the tetragonal structure, in μC/cm²": {"r²SCAN+rVV10": 2.1, "r²SCAN": 2.0, "PBEsol": 2.0, "LDA": 2.1, "methods_agree_on_the_sign": "yes"}, "the polarisation that reverses across the cation planes, in μC/cm²": {"r²SCAN+rVV10": -0.8, "r²SCAN": -0.7, "PBEsol": -0.7, "LDA": -0.8, "methods_agree_on_the_sign": "yes"}}, "r²SCAN+rVV10_structure_at_the_top_with_the_layers_changing_roles": {"cell_A": [[10.824, -0.002, 0.252], [0.0, 9.937, 0.0], [0.467, -0.002, 10.238]], "fractional_positions": {"Hf": "0.0199 0.9949 0.0167; 0.0199 0.9949 0.5167; 0.9802 0.2370 0.2562; 0.9802 0.2370 0.7562; 0.0199 0.4949 0.0167; 0.0199 0.4949 0.5167; 0.9802 0.7370 0.2562; 0.9802 0.7370 0.7562; 0.2301 0.0130 0.2562; 0.2301 0.0130 0.7562; 0.2699 0.2551 0.0167; 0.2699 0.2551 0.5167; 0.2301 0.5130 0.2562; 0.2301 0.5130 0.7562; 0.2699 0.7551 0.0167; 0.2699 0.7551 0.5167; 0.5199 0.9949 0.0167; 0.5199 0.9949 0.5167; 0.4802 0.2370 0.2562; 0.4802 0.2370 0.7562; 0.5199 0.4949 0.0167; 0.5199 0.4949 0.5167; 0.4802 0.7370 0.2562; 0.4802 0.7370 0.7562; 0.7301 0.0130 0.2562; 0.7301 0.0130 0.7562; 0.7699 0.2551 0.0167; 0.7699 0.2551 0.5167; 0.7301 0.5130 0.2562; 0.7301 0.5130 0.7562; 0.7699 0.7551 0.0167; 0.7699 0.7551 0.5167", "O": "0.1431 0.1370 0.1241; 0.0867 0.1221 0.3714; 0.1431 0.1370 0.6241; 0.0867 0.1221 0.8714; 0.0855 0.3926 0.1741; 0.1846 0.3995 0.4238; 0.0855 0.3926 0.6741; 0.1847 0.3995 0.9238; 0.1431 0.6370 0.1241; 0.0867 0.6221 0.3714; 0.1431 0.6370 0.6241; 0.0867 0.6221 0.8714; 0.0855 0.8926 0.1741; 0.1846 0.8995 0.4238; 0.0855 0.8926 0.6741; 0.1847 0.8995 0.9238; 0.3931 0.1130 0.1241; 0.3367 0.1279 0.3714; 0.3931 0.1130 0.6241; 0.3367 0.1279 0.8714; 0.3356 0.3574 0.1742; 0.4346 0.3505 0.4238; 0.3356 0.3574 0.6742; 0.4346 0.3505 0.9238; 0.3931 0.6130 0.1241; 0.3367 0.6279 0.3714; 0.3931 0.6130 0.6241; 0.3367 0.6279 0.8714; 0.3356 0.8574 0.1742; 0.4346 0.8505 0.4238; 0.3356 0.8574 0.6742; 0.4346 0.8505 0.9238; 0.6431 0.1370 0.1241; 0.5867 0.1221 0.3714; 0.6431 0.1370 0.6241; 0.5867 0.1221 0.8714; 0.5855 0.3926 0.1741; 0.6846 0.3995 0.4238; 0.5855 0.3926 0.6741; 0.6846 0.3995 0.9238; 0.6431 0.6370 0.1241; 0.5867 0.6221 0.3714; 0.6431 0.6370 0.6241; 0.5867 0.6221 0.8714; 0.5855 0.8926 0.1741; 0.6846 0.8995 0.4238; 0.5855 0.8926 0.6741; 0.6846 0.8995 0.9238; 0.8931 0.1130 0.1241; 0.8367 0.1279 0.3714; 0.8931 0.1130 0.6241; 0.8367 0.1279 0.8714; 0.8356 0.3574 0.1742; 0.9346 0.3505 0.4238; 0.8356 0.3574 0.6742; 0.9346 0.3505 0.9238; 0.8931 0.6130 0.1241; 0.8367 0.6279 0.3714; 0.8931 0.6130 0.6241; 0.8367 0.6279 0.8714; 0.8356 0.8574 0.1742; 0.9346 0.8505 0.4238; 0.8356 0.8574 0.6742; 0.9346 0.8505 0.9238"}}, "run_times": ["tighter r²SCAN+rVV10 relaxations of the phases in our DFT code, 6 runs (96 atoms): 49 to 116 s each on 8 vCPUs (AMD EPYC, Intel Xeon).", "one route's r²SCAN+rVV10 relaxations and elastic bands in our DFT code, with starts and steps from PET-MAD, 3 runs (96 atoms): 575 to 1,924 s each on 8 vCPUs (AMD EPYC, Intel Xeon).", "a search for paths with PET-MAD, and its r²SCAN+rVV10 saddles in our DFT code, 2 runs (96 atoms): 605 to 1,838 s each on 16 vCPUs (AMD EPYC, Intel Xeon).", "r²SCAN+rVV10 single points in our DFT code, with a search for lower electronic states and Bader charges (96 atoms): 1,462 s on 8 vCPUs (AMD EPYC).", "the phases, bands and saddle relaxed again in r²SCAN, in our DFT code, with steps from PET-MAD (96 atoms): 2,530 s on 8 vCPUs (AMD EPYC).", "tighter r²SCAN relaxations of the phases in our DFT code (96 atoms): 475 s on 8 vCPUs (AMD EPYC).", "r²SCAN single points in our DFT code, with a search for lower electronic states (96 atoms): 2,489 s on 8 vCPUs (Intel Xeon).", "the phases, bands and saddle relaxed again in PBEsol, in our DFT code, with steps from PET-MAD (96 atoms): 2,165 s on 8 vCPUs (Intel Xeon).", "tighter PBEsol relaxations of the phases in our DFT code (96 atoms): 235 s on 8 vCPUs (Intel Xeon).", "PBEsol single points in our DFT code, with a search for lower electronic states (96 atoms): 664 s on 8 vCPUs (Intel Xeon).", "the phases, bands and saddle relaxed again in LDA, in our DFT code, with steps from PET-MAD (96 atoms): 1,606 s on 8 vCPUs (AMD EPYC).", "tighter LDA relaxations of the phases in our DFT code (96 atoms): 169 s on 8 vCPUs (AMD EPYC).", "LDA single points in our DFT code, with a search for lower electronic states (96 atoms): 790 s on 8 vCPUs (Intel Xeon).", "HSE06 single points in our DFT code, with a search for lower electronic states (96 atoms): 7,237 s on 16 vCPUs (Intel Xeon).", "r²SCAN+rVV10 single points in our DFT code, with a search for lower electronic states and Berry phases (96 atoms): 2,259 s on 8 vCPUs (AMD EPYC).", "r²SCAN single points in our DFT code, with a search for lower electronic states and Berry phases (96 atoms): 4,573 s on 8 vCPUs (Intel Xeon).", "PBEsol single points in our DFT code, with a search for lower electronic states and Berry phases (96 atoms): 723 s on 8 vCPUs (AMD EPYC).", "LDA single points in our DFT code, with a search for lower electronic states and Berry phases (96 atoms): 760 s on 8 vCPUs (AMD EPYC).", "HSE06 single points in our DFT code, with a search for lower electronic states (96 atoms): 90 s on one H100."]}